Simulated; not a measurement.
{"formula": "La4Ni2Ag5", "space_group": "P2/m", "property": "Bader charges", "method": {"name": "r²SCAN, with Bader's analysis of the density", "program": "our DFT code", "known_error": "In our tests on over 100 crystals, our DFT code's and VASP's mean charges of an element differed by 0.01 e in the median, and by about 0.3 e at most, in perchlorates, where our DFT code's match a calculation with all the electrons."}, "notes": ["Sites are numbered by element in the order of the structure's list, and are given only where an element's atoms differ by 0.05 e or more.", "A Bader charge is not an oxidation state: in a salt it's usually smaller, and in an alloy it also counts how the atoms share the space.", "Our own script averages the atoms' charges, and gives any maximum of the density on a bond between two like atoms of a non-metal or metalloid to those atoms.", "Electrons between the atoms, as in an electride, count as an atom's unless the density has a maximum there."], "values": {"mean_charges_e": {"La": 1.37, "Ni": -0.91, "Ag": -0.74}, "charges_of_unlike_sites_e": {"Ag1": -0.56, "Ag2": -0.78, "Ag3": -0.78}, "mean_basin_volumes_Å3": {"La": 23.2, "Ni": 18.6, "Ag": 26.5}}, "structure": {"cell": {"a": 7.419, "b": 4.004, "c": 8.841, "beta": 92.84}, "sites": [["La", "2m", 0.2711, 0, 0.5913], ["La", "2m", 0.2988, 0, 0.1533], ["Ni", "2n", 0.4337, 0.5, 0.3698], ["Ag", "1b", 0, 0.5, 0], ["Ag", "2n", 0.0598, 0.5, 0.3411], ["Ag", "2n", 0.3491, 0.5, 0.8715]], "relaxed_in": "r²SCAN", "starting_structure": "a calculated one from the Alexandria database"}, "ground_state": {"method": "r²SCAN", "program": "our DFT code", "energy_above_hull_meV_per_atom": 48, "magnetic_order": "none"}, "run_times": {"this_property": ["Our DFT code, r²SCAN single point with Bader charges (11 atoms, 336 k-points): 22 s on 16 vCPUs (AMD EPYC)."]}}